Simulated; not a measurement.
{"formula": "BaGeF6", "space_group": "R-3m", "property": "spin–orbit splittings at the band edges", "method": {"name": "r²SCAN with spin–orbit coupling", "program": "dft", "known_error": "In our tests on 11 semiconductors with no atom heavier than tellurium, r²SCAN's split-off energies were typically 5% under the measured ones (in Carrier and Wei, arXiv:cond-mat/0403409), while its gaps are usually too narrow, and its spin splittings have had only one test against measurement (Sakano et al., arXiv:1205.3005)."}, "notes": ["The bands, and so the gap, were made self-consistent with spin–orbit coupling, with no atom moved.", "The crystal has an inversion, which with time reversal keeps every level twofold, so no band's spins are split.", "Coordinates of k are in the reciprocal axes of the conventional cell.", "The remaining notes are on the crystal's structure and ground state.", "A crystal with this formula and space group has been made, but this one began from another, predicted structure, and needn't have the same arrangement of atoms.", "The gap of a halide in r²SCAN is typically 25 to 35% too narrow, by our tests."], "structure": {"cell": {"a": 5.215, "c": 14.466}, "sites": [["Ba", "3a", 0, 0, 0], ["Ge", "3b", 0, 0, 0.5], ["F", "18h", 0.1608, 0.8392, 0.4271]], "relaxed_in": "r²SCAN", "starting_structure": "a calculated one from the Alexandria database"}, "values": {"r²SCAN_gap_without_the_coupling_eV": 7.18, "r²SCAN_gap_with_the_coupling_eV": 7.17, "valence_top_at": "zone-boundary point k = (0, 0, 1.5)", "conduction_bottom_at": "Γ", "valence_spin_splitting_meV": 0, "valence_spin_splitting_coefficient_α_eV_Å": 0, "conduction_spin_splitting_meV": 0, "conduction_spin_splitting_coefficient_α_eV_Å": 0}, "ground_state": {"method": "r²SCAN", "program": "dft", "energy_above_hull_meV_per_atom": 63, "magnetic_order": "none"}, "notes_on_the_results": {"notes": ["Without the coupling, neither edge is a threefold level that lies clear of the other bands, so no split-off energy is given.", "The remaining notes are on the crystal's structure and ground state.", "The crystal lies 63 meV per atom above another structure of this formula, a measured one (COD 1010206) in space group R-3m too but with its atoms arranged differently."]}, "run_times": {"this_property": ["r²SCAN+SOC single point with band energies (8 atoms, 108 k-points, with a search for the band edges over many further k-points): 8 s on 16 vCPUs (Intel Xeon)."]}}